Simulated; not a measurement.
{"formula": "Sr(BrO3)2", "space_group": "Cc", "property": "electric field gradients and quadrupole couplings", "method": {"name": "r²SCAN", "program": "dft", "known_error": "In our tests on 74 crystals, 83 quadrupole couplings of various elements lay typically 10% from the measured ones, and within 25% four times in five, though small ones can be far off."}, "notes": ["The gradients are for atoms at rest. Vzz is the tensor's principal value of largest size. A coupling is the size of eQVzz/h, for the isotope's tabulated quadrupole moment Q (Stone, IAEA, INDC(NDS)-0833, 2021). A site's number counts its element's sites in the structure's order.", "The remaining notes are on the crystal's structure and ground state.", "The gap in r²SCAN is typically 20 to 30% too narrow, by our tests."], "caution": "Some of these results are doubtful; see the notes after them.", "structure": {"cell": {"a": 7.591, "b": 11.775, "c": 7.435, "beta": 120.22}, "sites": [["Sr", "4a", 0, 0.1243, 0], ["Br", "4a", 0.0321, 0.4371, 0.9703], ["Br", "4a", 0.0914, 0.1855, 0.5447], ["O", "4a", 0.0297, 0.0815, 0.3709], ["O", "4a", 0.148, 0.1139, 0.7583], ["O", "4a", 0.1669, 0.4684, 0.4272], ["O", "4a", 0.1986, 0.3335, 0.1037], ["O", "4a", 0.3176, 0.2255, 0.5869], ["O", "4a", 0.3896, 0.1243, 0.2404]], "relaxed_in": "r²SCAN", "starting_structure": "a calculated one from the Materials Project"}, "values": {"sites": {"Sr": {"Vzz_1e21_V_per_m2": -4.84, "asymmetry": 0.9, "isotope": "87Sr", "quadrupole_coupling_size_MHz": 35.7, "highest_NQR_line_MHz": 5.54}, "Br1": {"Vzz_1e21_V_per_m2": -46.0, "asymmetry": 0.07, "Vzz_axis": "at 65° to its shortest bond (to O)", "isotope": "79Br", "quadrupole_coupling_size_MHz": 344, "highest_NQR_line_MHz": 172}, "Br2": {"Vzz_1e21_V_per_m2": -44.8, "asymmetry": 0.02, "Vzz_axis": "at 63° to its shortest bond (to O)", "isotope": "79Br", "quadrupole_coupling_size_MHz": 334, "highest_NQR_line_MHz": 167}, "O1": {"Vzz_1e21_V_per_m2": 19.3, "asymmetry": 0.15, "isotope": "17O", "quadrupole_coupling_size_MHz": 12.0, "highest_NQR_line_MHz": 3.57}, "O2": {"Vzz_1e21_V_per_m2": 19.3, "asymmetry": 0.09, "isotope": "17O", "quadrupole_coupling_size_MHz": 12.0, "highest_NQR_line_MHz": 3.58}, "O3": {"Vzz_1e21_V_per_m2": 19.0, "asymmetry": 0.11, "isotope": "17O", "quadrupole_coupling_size_MHz": 11.8, "highest_NQR_line_MHz": 3.52}, "O4": {"Vzz_1e21_V_per_m2": 19.4, "asymmetry": 0.12, "isotope": "17O", "quadrupole_coupling_size_MHz": 12.0, "highest_NQR_line_MHz": 3.59}, "O5": {"Vzz_1e21_V_per_m2": 19.0, "asymmetry": 0.12, "isotope": "17O", "quadrupole_coupling_size_MHz": 11.8, "highest_NQR_line_MHz": 3.52}, "O6": {"Vzz_1e21_V_per_m2": 19.2, "asymmetry": 0.06, "isotope": "17O", "quadrupole_coupling_size_MHz": 11.9, "highest_NQR_line_MHz": 3.56}}}, "ground_state": {"method": "r²SCAN", "program": "dft", "energy_above_hull_meV_per_atom": 98, "magnetic_order": "none"}, "notes_on_the_results": {"notes": ["By Löwdin's projections, Br1's p orbital along the axis of Vzz holds 1.35 electrons, and the two across it 0.94 each on average; Br2's p orbital along the axis of Vzz holds 1.35 electrons, and the two across it 0.94 each on average. These counts move charge from anions to cations, so they compare only between sites with like neighbours, and to about 0.03 electron. In our tests such counts followed large changes of a gradient, but not always those of about 10%.", "Where the asymmetry is near 1, Vzz's sign and axis say little."]}, "run_times": {"this_property": ["r²SCAN single point with electric field gradients (18 atoms, 150 k-points): 11 s on 16 vCPUs (AMD EPYC).", "r²SCAN single point (18 atoms, 150 k-points): 11 s on 16 vCPUs (AMD EPYC).", "Together these used 5.9 vCPU-minutes."]}}